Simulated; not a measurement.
{"formula": "Ag2ZnFeF7", "space_group": "Imma", "property": "surface energy and band edges", "of": {"face": "(0 1 1)", "terminations": ["half a plane of F, with F at 0.13 Å beneath it as cut", "half a plane of F, with F at 1.37 Å beneath it as cut"]}, "method": {"name": "r²SCAN+U (U = 2.5 eV on Fe) on a slab", "program": "dft"}, "notes": ["The cut leaves half of one plane on each side, and a face that ends in a whole plane can have very different values.", "The slab's two sides differ, so its energy and stress are their means, and any pair of numbers is in the order of the terminations.", "With a U, the d or f electrons at a face may have several states, and no other was sought.", "The slab is bare and stoichiometric. A learned potential (PET-OMat) chose its cut.", "The remaining notes are on the crystal's structure and ground state.", "In our tests on five chlorides and bromides, the gap in r²SCAN with a U was up to 1.5 eV too narrow. We have tested no fluoride, whose gap may be several eV too narrow.", "r²SCAN+U can choose the wrong magnetic order, or give one to a crystal that really has none."], "caution": "Some of these results are doubtful; see the notes after them.", "structure": {"cell": {"a": 7.467, "b": 10.398, "c": 7.572}, "sites": [["Ag", "4a", 0, 0, 0], ["Ag", "4c", 0.25, 0.25, 0.25], ["Zn", "4b", 0, 0, 0.5], ["Fe", "4d", 0.25, 0.25, 0.75], ["F", "4e", 0, 0.25, 0.8297], ["F", "8h", 0, 0.0965, 0.2723], ["F", "16j", 0.2012, 0.1205, 0.5759]], "relaxed_in": "r²SCAN+U (U = 2.5 eV on Fe)", "starting_structure": "a guess, made by putting other elements into another crystal's structure, and relaxing or resizing it with learned potentials", "slab": {"atoms": 132, "thickness_A": 18.4, "surface_cell": {"a": 7.47, "b": 12.86, "gamma": 90.0}}}, "values": {"mean_surface_energy_J_per_m2": null, "ionisation_energy_eV": null, "electron_affinity_eV": null}, "ground_state": {"method": "r²SCAN+U", "program": "dft", "energy_above_hull_meV_per_atom": 9, "magnetic_order": "antiferromagnetic"}, "notes_on_the_results": {"notes": ["As cut, the slab has an electric field inside, from a polar cut or from charge that passes between its sides, and it wasn't relaxed. Another termination of this face needn't have one. Such a field tilts a slab's levels, and makes its energy depend on its thickness. So its figures are unreliable, and none is given as a value.", "The cut breaks 4.2 Ag–F (2.29 to 2.62 Å), 4.2 Zn–F (2.00 to 2.04 Å) and 2.1 Fe–F (1.92 Å) bonds per nm², besides 8.3 Ag–F (2.83 to 2.90 Å) contacts, for the two new faces together."], "on_the_method": {"known_error": "None applies, since it gives no value."}}, "run_times": {"this_property": ["The learned potential PET-OMat, first guess at the structure, which DFT may not use (22 atoms): 10 s on 4 vCPUs (AMD EPYC).", "The learned potential PET-OMat, screening and relaxations of candidate slabs, 5 runs: from 1.9 min (at most 96 atoms, 1 face) to 6.5 min (at most 96 atoms, 11 faces) on 16 vCPUs, summing to 18 min.", "r²SCAN+U relaxation in a fixed cell, 6 runs (spin-polarised, cell with vacuum): from 1.7 min (44 atoms, 9 k-points, 7 steps) to 15 min (132 atoms, 6 k-points, 7 steps) on 16 vCPUs, summing to 32 min.", "r²SCAN+U single point, 26 runs (spin-polarised): from 6 s (22 atoms, 45 k-points) to 19 min (66 atoms, 64 k-points, cell with vacuum) on 16 vCPUs, summing to 1.8 h.", "r²SCAN+U single point, 2 runs (22 atoms, 36 k-points, spin-polarised): 55 to 59 s each on 4 vCPUs (Intel Xeon).", "r²SCAN+U single point (132 atoms, 40 k-points, spin-polarised, cell with vacuum): 36 min on 32 vCPUs (Intel Xeon).", "r²SCAN+U single point with band energies, 3 runs (spin-polarised, cell with vacuum): from 3.1 min (66 atoms, 9 k-points, bands at 13 k-points) to 15 min (132 atoms, 6 k-points, bands at 17 k-points) on 16 vCPUs (Intel Xeon), summing to 24 min.", "r²SCAN+U single point with band energies (22 atoms, 3×3×3 k-mesh, bands at 1 k-point, spin-polarised): 35 s on 4 vCPUs (Intel Xeon).", "HSE06 single point with band energies (22 atoms, 3×3×3 k-mesh, bands at 4 k-points, spin-polarised): 32 s on 16 vCPUs (AMD EPYC).", "HSE06 single point, 3 runs (spin-polarised, cell with vacuum): from 72 s to 2.4 min (both of those: 44 atoms, 4 k-points) on 16 vCPUs, summing to 5.9 min.", "Together these used 70 vCPU-hours.", "These runs were for 7 cuts of its faces together."]}}